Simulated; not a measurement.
{"formula": "Cs5Am2S4AtCl8", "space_group": "Immm", "property": "magnetic ordering temperature, exchange couplings and magnons", "method": {"name": "r²SCAN+rVV10 fit to collinear orders' energies, with a classical Monte Carlo", "program": "The DFT code and UppASD 6.0.2", "known_error": "Our tests had too few crystals with such spins to give its error."}, "notes": ["The couplings are from the energies of collinear orders, with the relaxed crystal held. 10 runs were made, in cells of up to 40 atoms. The k-meshes have 18 to 32 points.", "The Curie–Weiss temperature is much rougher than an ordering temperature, and can have the wrong sign where couplings compete.", "With the same couplings, quantum spins S would have mean-field and Curie–Weiss temperatures (S + 1)/S times as large as these classical ones.", "The remaining notes are on the crystal's structure and ground state.", "Nearly all the compounds of Am and At from which the hull is built are copies of like elements' compounds, so a missing competing phase is likelier than usual.", "Spin–orbit coupling, left out unless a result names it, is strong in At. In our r²SCAN tests it raised four astatides' formation energies by 0.2 eV per At atom, lowered KAtF₄'s by as much, and narrowed the astatides' gaps by up to 0.9 eV.", "A partly filled 5f shell has several states in r²SCAN, and a calculation can end in one that is up to 0.1 eV per atom above the lowest, with another gap and another ranking of the magnetic orders. In our tests against measurement, r²SCAN bound trivalent americium too weakly, by about 0.8 eV for each Am atom, and tetravalent by 0.4. So it can make americium divalent where it really isn't.", "The ground state's moments on americium are the spins alone, without the orbital moments that spin–orbit coupling brings. In trivalent americium, the usual kind, the orbital moment cancels the spin, so americium may really have no moment.", "r²SCAN puts the filled 5f levels of americium too high and the empty ones too low, so the real gap may be much wider than r²SCAN's, as it was by 1.5 to 2 eV in our tests of three dioxides.", "The ground state's band edges weren't searched for again with spin–orbit coupling, so its gap with that may be too wide. The ground state's two gaps alone don't show whether spin–orbit coupling has inverted the bands.", "With spin–orbit coupling a gap in r²SCAN+rVV10 is usually too narrow, unless the bands are inverted, so it needn't be nearer the real one than the gap without.", "r²SCAN+rVV10 can choose the wrong magnetic order, or give one to a crystal that really has none."], "caution": "Some of these results are doubtful; see the notes after them.", "structure": {"cell": {"a": 7.423, "b": 10.5, "c": 17.418}, "sites": [["Cs", "2a", 0, 0, 0], ["Cs", "8l", 0, 0.2622, 0.331], ["Am", "4j", 0.5, 0, 0.3866], ["S", "8n", 0.2483, 0.4044, 0], ["At", "2b", 0, 0.5, 0.5], ["Cl", "8l", 0, 0.2435, 0.133], ["Cl", "8m", 0.2509, 0, 0.2749]], "relaxed_in": "r²SCAN+rVV10", "starting_structure": "a guess, made by putting other elements into another crystal's structure, with its cell estimated from like compounds, by learned potentials and a fit to DFT's volumes"}, "values": {"neel_temperature_K": null}, "ground_state": {"method": "r²SCAN+rVV10", "program": "dft", "energy_above_hull_meV_per_atom": 38, "magnetic_order": "antiferromagnetic"}, "notes_on_the_results": {"notes": ["The fit is too poor for any of the figures below to be given as a value. Such a misfit comes from couplings of more than two spins, from orbitals that are filled differently in different orders, or from longer couplings than could be fitted.", "They are fitted to E = −Σ J e·e over pairs of unit vectors, so a positive J favours parallel spins. There are 3 couplings, out to 8.0 Å, which take in those of longer bonds. Of the couplings, 1 is too small to tell from none, and taken as none. The fit misses the energies by 4.8 meV per spin, where those energies span 38 meV per spin. The spins are Am 5.0 μB, by the orders' net moments. Spin–orbit coupling is left out, and the functional describes the f moments of Am badly, so what follows may be far from the truth.", "The chief couplings in meV, each with the first atom's number of such neighbours and how their spins lie: Am–Am +19.4 (1 at 3.95 Å, parallel), −7.3 (2 at 7.42 Å, opposed).", "All of one atom's couplings add up to: Am +34.0 meV. In such a sum each counts as positive where it favours this order. In the model, parallel spins lie 15 meV per spin above this order, with the structure held.", "In the model this order is stable against every small turn, so no spiral, canting or other order lies lower.", "In a classical Monte Carlo (UppASD) it orders at 4.6 K, against 132 K in mean field. Its couplings of over a twentieth of the strongest join the spins only into chains. The Monte Carlo's figure then rests on what little holds the order together, and on the shape of the sample that was simulated, so it isn't given as a value. Whether and where the real crystal orders would also depend on quantum fluctuations and on the anisotropy, which is left out. The Curie–Weiss temperature is +18 K for these classical spins.", "Magnons, by UppASD's linear spin-wave theory without anisotropy: their band is 21 meV wide, and long waves travel at 6.6 km/s in the fastest direction. The long waves' speed in the slowest direction couldn't be settled."]}, "run_times": {"this_property": ["r²SCAN+rVV10 single point, 10 runs (spin-polarised): from 40 s (20 atoms, 32 k-points) to 3.9 min (40 atoms, 25 k-points) on 16 vCPUs, summing to 18 min.", "UppASD, classical Heisenberg Monte Carlo temperature scan with the model's ground state and spin waves (4 spins and 6 couplings per cell, supercells of some thousands of spins): 18 s on 16 vCPUs (Intel Xeon).", "Together these used 4.8 vCPU-hours."]}}